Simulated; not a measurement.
{"formula": "TbAl2Ge2", "space_group": "P-3m1", "property": "phonon-limited electrical resistivity", "method": {"name": "Harmonic phonons and their coupling to the electrons by linear response in r²SCAN, without spin–orbit coupling, and then the Boltzmann equation, whose result our own script scales to the converged plasma energy", "program": "our DFT code", "known_error": "In our tests it gave 0.35 to 1.6 times the measured resistivities of 37 compounds, and typically 0.85 times, but no crystal in those tests has 4f moments."}, "notes": ["The mesh of phonons stands for a supercell 13 Å wide. The electrons' smearing of 0.4 eV, with which the phonons were calculated, can hide a weak charge-density wave. For the sums over the Fermi surface, the phonons and their coupling were interpolated onto a much denser mesh.", "The resistivity that is given without an axis is the inverse of the conductivity's mean over directions, the mean free path is a mean too, and the plasma energy a root mean square.", "The 4f moments of Tb, which would scatter the carriers too, are left out.", "In our tests on 20 superconductors, λ in r²SCAN was typically 1.5 times the value inferred from experiment.", "The remaining notes are on the crystal's structure and ground state.", "Tb is calculated as trivalent, with its 4f electrons held in the core, so their moment and levels are left out. Its PAW file is pslibrary's, regenerated with an added f projector that was set by agreement with VASP."], "caution": "Some of these results are doubtful; see the notes after them.", "values": {"resistivity_300K_microohm_cm": 18, "resistivity_by_axis_300K_microohm_cm": {"a": 13, "c": 110}, "resistivity_rise_300K_percent_per_K": 0.36, "resistivity_77K_microohm_cm": 3.1, "resistivity_of_8nm_wire_along_best_of_three_axes_300K_microohm_cm": 23, "current_weighted_mean_free_path_300K_nm": 9.9, "drude_lifetime_300K_fs": 12, "electronic_thermal_conductivity_by_wiedemann_franz_300K_W_per_m_K": 40, "plasma_energy_eV": 4.8, "plasma_energy_by_axis_eV": {"a": 5.7, "c": 1.9}, "root_mean_square_fermi_speed_1e6_m_per_s": 0.8, "states_of_both_spins_at_fermi_level_per_eV_per_atom": 0.28, "electron_phonon_coupling_lambda": 0.32, "transport_electron_phonon_coupling": 0.36, "phonon_energy_below_which_half_of_the_transport_coupling_lies_meV": 14, "phonon_energy_below_which_half_of_the_resistivity_at_77K_lies_meV": 11}, "structure": {"cell": {"a": 4.237, "c": 6.667}, "sites": [["Tb", "1a", 0, 0, 0], ["Al", "2d", "1/3", "2/3", 0.3569], ["Ge", "2d", "1/3", "2/3", 0.7397]], "relaxed_in": "r²SCAN", "starting_structure": "a measured one from the Crystallography Open Database"}, "ground_state": {"method": "r²SCAN", "program": "our DFT code", "energy_above_hull_meV_per_atom": 0, "magnetic_order_without_4f_moments": "none"}, "notes_on_the_results": {"notes": ["In μΩ cm, the resistivity is 1207 times the transport coupling, λ_tr, over the square of the plasma energy in eV, times 0.95 for how fully 300 K excites the phonons, and times 1.00 for the rest: the current favours the states that scatter least, and the bands change within kT of the Fermi level. The rise with temperature and the value at 77 K are by Ziman's formula, which at 77 K lay 10 to 80% above the full Boltzmann equation in our tests.", "The wire is a square one along a, the best of three directions at right angles, whose walls scatter every electron diffusely. Wires in other directions may differ: in our two tests on cubic metals, they gave up to 7% more in NiAl, and about twice as much in ReO₃.", "The mean free path isn't scaled to the converged plasma energy, and its convergence with the mesh for the Fermi surface wasn't checked. With an eighth of the points on the mesh for the Fermi surface, the resistivity comes out 2% lower, and changes by up to 3% along single directions, and the wire's differs by 1%. The full mesh's density of states is within 3% of the converged one. The phonons' own mesh wasn't refined. At q = (0.5, 0, 0) and q = (0.5, 0, 0.5) in the reciprocal axes of the cell that is given, where a distortion would double the primitive cell, the phonons are merely interpolated, so an instability there could be missed."]}, "run_times": {"this_property": ["Our DFT code, r²SCAN single point, 2 runs (5 atoms): 5 s (108 k-points) and 16 s (972 k-points) on 4 vCPUs (AMD EPYC).", "Our DFT code, r²SCAN relaxation (5 atoms, 450 k-points, 4 steps): 15 s on 4 vCPUs (AMD EPYC).", "Our DFT code, r²SCAN DFPT electron–phonon coupling with its ground state, Boltzmann resistivity and Eliashberg equations (5 atoms, 486 k-points, 18-point q-mesh, 9,216-point fine k- and q-mesh): 7.2 min on 60 vCPUs (AMD EPYC).", "Together these used 7.3 vCPU-hours."]}}